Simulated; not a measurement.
{"formula": "Co2MnSi0.75Sn0.25", "space_group": "Fm-3m", "property": "random alloy", "of": {"alloy": "Co2MnSi1-xSnx", "x": 0.25}, "method": {"name": "r²SCAN on a special quasirandom cell of 64 atoms, at 0 K and without the entropy of mixing", "program": "The DFT code, and icet 4.0 for the arrangement", "known_error": "We have no test on such alloys, and in our tests on eight alloys of two metals, the mixing energy missed the measured or fitted one by 17 meV per atom on average, and by 48 in Cu–Au."}, "notes": ["In our tests on metals, r²SCAN made strong magnets' moments 14% too large on average, and gave moments to many that have no magnetic order, which can also shift a mixing energy.", "The cell holds only 4 Sn atoms, so it is a rough stand-in for a random alloy.", "The distances are means over each shared site's 8 nearest atoms.", "r²SCAN puts the magnetic metals Cr, Fe and Co too low in energy beside many of their compounds, so one that has been made can seem unstable, most of all where that element is among its competing phases. In our tests, the formation energies of CoSb, Co₂P, Zr₂Co, HfCo₂, FeGe, FeSi and Cr₃Si lay about 0.1 to 0.2 eV per atom above measured ones, but those of Pt's alloys with Cr or Fe (CrPt₃, FePt, FePt₃ and Fe₃Pt) lay about as far below. r²SCAN puts grey tin, the reference for Sn, about 0.1 eV per atom too far below white tin, the metal (against the real difference in Mehl et al., arXiv:2010.07168). So a metal's formation energy can be about 0.1 eV too high for each Sn atom, as our fit to measured intermetallics also finds, with a wide scatter. That changes its energy above the hull only where elemental Sn is a competing phase."], "structure": {"cell": {"a": 5.679}, "sites": [["Co", "8c", 0.25, 0.25, 0.25], ["Mn", "4a", 0, 0, 0], [{"Si": 0.75, "Sn": 0.25}, "4b", 0.5, 0.5, 0.5]], "relaxed_in": "r²SCAN", "starting_structure": "one between the relaxed Co2MnSi and Co2MnSn, both begun in the structure of Co2MnSi, which is a calculated one from the Materials Project"}, "values": {"mixing_energy_meV_per_atom": 24.9, "interaction_parameter_eV_per_shared_site": 0.532, "formation_energy_eV_per_atom": -0.376, "net_spin_moment_μB_per_atom": 1.25, "mean_sizes_of_spin_moments_in_atomic_spheres_μB": {"Co": 1.06, "Mn": 3.12, "Si": 0.07, "Sn": 0.05}, "density_g_per_cm3": 8.11, "volume_Å3_per_atom": 11.45, "volume_above_vegards_law_percent": 0.2, "mean_nearest_neighbour_distances_Å": {"Co–Si": 2.43, "Co–Sn": 2.54}}, "ground_state": {"method": "r²SCAN", "program": "dft", "energy_above_hull_meV_per_atom": 25}, "notes_on_the_results": {"notes": ["The mixing energy takes the end members on the cell's own k-points, and would be 24.8 meV per atom with them on their usual meshes. In our tests on small cells of metals, the k-points left errors of up to 4 meV per atom in the mixing energy.", "The cell's spins were started in the ferromagnetic order that was found for Co2MnSi, but any on Sn as they lie in Co2MnSn. No other start was tried, so a lower state may exist, and a real alloy's spins may be disordered. The mixing energy is taken from each end member's own lowest state, which for Co2MnSn is ferromagnetic.", "The structure is the supercell's average, in Co2MnSi's symmetry, and the atoms lie up to 0.15 Å from its sites. A learned potential took the relaxation's first steps, and DFT finished it.", "The formation energy is relative to ferromagnetic fcc Co (lower in r²SCAN than its usual form), antiferromagnetic δ-Mn (lower in r²SCAN than its usual form), diamond Si and grey Sn."]}, "run_times": {"this_property": ["r²SCAN single point, 6 runs (spin-polarised): from 3 s (4 atoms, 6×6×6 k-mesh) to 57 s (16 atoms, 256 k-points, light settings) on 4 vCPUs, summing to 94 s.", "r²SCAN single point (8 atoms, 1,323 k-points, spin-polarised): 3 s on one H100 GPU.", "r²SCAN single point (8 atoms, 1,323 k-points, spin-polarised): 7 s on 16 vCPUs (AMD EPYC).", "r²SCAN relaxation, 3 runs (spin-polarised): from 8 s (4 atoms, 1,024 k-points, 5 steps) to 31 s (8 atoms, 490 k-points, 11 steps) on 4 vCPUs, summing to 52 s.", "r²SCAN relaxation, 2 runs (spin-polarised): 6 s (4 atoms, 17×17×17 k-mesh, 4 steps) and 6 s (8 atoms, 500 k-points, 6 steps) on 16 vCPUs (AMD EPYC).", "r²SCAN single point, 3 runs (spin-polarised, light settings): from 11 s (4 atoms, 1,024 k-points) to 76 s (8 atoms, 512 k-points) on 4 vCPUs, summing to 1.7 min.", "r²SCAN single point with band energies, 2 runs (4 atoms, 17×17×17 k-mesh, spin-polarised): 7 s (bands at 12 k-points) and 10 s (bands at 177 k-points) on 4 vCPUs (AMD EPYC 9R45).", "The learned potential PET-OMat, first guess at the structure, which DFT may not use (4 atoms): 9 s on 4 vCPUs (Intel Xeon).", "r²SCAN single point, 11 runs (spin-polarised): from 5 s (4 atoms, 6×6×6 k-mesh) to 16 s (8 atoms, 864 k-points) on 4 vCPUs (AMD EPYC), summing to 99 s.", "r²SCAN single point, 3 runs (spin-polarised): from 12 s (16 atoms, 256 k-points, light settings) to 8.9 min (64 atoms, 5×5×5 k-mesh) on 16 vCPUs (AMD EPYC), summing to 9.4 min.", "r²SCAN relaxation (4 atoms, 9×9×9 k-mesh, spin-polarised, 4 steps): 8 s on 4 vCPUs (AMD EPYC).", "r²SCAN relaxation, 5 runs (spin-polarised): from 9 s (4 atoms, 16×16×16 k-mesh, 4 steps) to 6.2 min (64 atoms, 4×4×4 k-mesh, 4 steps) on 16 vCPUs (AMD EPYC), summing to 7.1 min.", "r²SCAN single point with band energies (4 atoms, 16×16×16 k-mesh, bands at 145 k-points, spin-polarised): 14 s on 4 vCPUs (AMD EPYC).", "The learned potential PET-OMat, relaxations of the shaken end members, with the choice of their supercell (64 atoms): 19 s on 4 vCPUs (Intel Xeon).", "icet and the learned potential PET-OMat, search for a special quasirandom structure, and its relaxation to start DFT from (64 atoms): 19 s on 4 vCPUs (Intel Xeon).", "Together these used 5.0 vCPU-hours and 3 s of an H100.", "Its runs, timed or not, include those on its pure end members."]}}